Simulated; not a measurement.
{"material": "Cu₉In₄ with Sn on 6 of 16 In sites", "family": "alloyed compounds of solder joints and wire bonds", "design": {"compound": "Cu9In4", "pad_additive": "none", "pad_percent": 10, "solder_additive": "Sn", "solder_percent": 40}, "formula": "Cu18In5Sn3", "started_from": "a structure of the plain compound from a list of calculated crystals, which a learned potential may have relaxed", "space_group_of_that_start": "P-43m", "method": "r²SCAN, at 0 K, with the cell and atoms relaxed and without spin–orbit coupling", "check_against_measurements": {"summary": "For plain compounds the change of volume passed its check against diffraction, where differences between two missed by 1.6 percentage points (root mean square, 106 crystals), or 2.1 for those of Fe and Co (19). So did an additive's effect on it in alloys without Fe or Co, missing by 0.8 in 10 series. The heat was compared with calorimetry on 52 crystals, and on 11 additions, whose effects it missed by 3.7 kJ for each mole of atoms, against a bar of 2.5, and the energy above rivals is unchecked.", "properties": {"change of volume": {"bar": "missed, with an error in an additive's effect of 1.01 percentage points in alloys with Fe or Co, the only ones that missed, against a bar of 1 and 1.7 for predicting no change", "least_change_taken_as_resolved": "2.2 percentage points"}, "heat of reaction": {"bar": "missed, with an error in a change of 11 kJ for each mole of atoms, against a bar of 8 and 27 for predicting no change", "least_change_taken_as_resolved": "11.1 kJ/mol of atoms"}}}, "warnings": "The compound is in the lowest of the ordered structures that were tried, which isn't always the one that is known, and it may form only when hot or under pressure. Most measured compounds of Cu, Ni, Fe and Co give out more heat than is calculated, so a positive heat needn't mean that one doesn't form. The rivals are the elements and a list of binary compounds, calculated in the same way, with no solid solutions or ternary compounds. Phonons aren't tested.", "volume_change_on_forming_from_the_solid_elements_percent": -9.55, "heat_of_formation_kJ_per_mole_of_atoms": 0.71, "energy_above_its_rivals_kJ_per_mole_of_atoms": 4.21, "rivals_lowest_mixture_by_shares_of_the_atoms": {"Cu": 0.128, "Cu7In3": 0.641, "CuSn": 0.231}, "largest_move_of_an_atom_on_relaxing_angstrom": 0.19, "largest_strain_of_the_cells_shape_percent": 0.2, "passes_the_test_of_stability": true, "test_of_stability": "On relaxing, no atom moves by over 0.6 Å and the cell's shape strains by at most 12%. The crystal also lies at most 5 kJ for each mole of atoms above its rivals, or, if the compound without additives already lies above its own rivals, at most 5 kJ more than that.", "volume_cubic_angstrom_per_atom": 14.611, "density_g_per_cm3": 9.066, "structure_before_relaxing": {"cell_angstrom": [[6.4517, -6.4517, 0.0], [6.4517, 6.4517, 0.0], [0.0, 0.0, 9.1241]], "symbols": ["In", "In", "In", "In", "In", "In", "Sn", "Sn", "In", "Sn", "Sn", "Sn", "In", "In", "Sn", "In", "Cu", "Cu", "Cu", "Cu", "Cu", "Cu", "Cu", "Cu", "Cu", "Cu", "Cu", "Cu", "Cu", "Cu", "Cu", "Cu", "Cu", "Cu", "Cu", "Cu", "Cu", "Cu", "Cu", "Cu", "Cu", "Cu", "Cu", "Cu", "Cu", "Cu", "Cu", "Cu", "Cu", "Cu", "Cu", "Cu"], "fractional_positions": [[0.19174, 0.53578, 0.19174], [0.80826, 0.53578, 0.80826], [0.19174, 0.80826, 0.46423], [0.87307, 0.12693, 0.87307], [0.80826, 0.19174, 0.46423], [0.19174, 0.19174, 0.53578], [0.80826, 0.80826, 0.53578], [0.46423, 0.80826, 0.19174], [0.53578, 0.19174, 0.19174], [0.46422, 0.19174, 0.80826], [0.12693, 0.12693, 0.12693], [0.80826, 0.46423, 0.19174], [0.53578, 0.80826, 0.80826], [0.12693, 0.87307, 0.87307], [0.19174, 0.46423, 0.80826], [0.87307, 0.87307, 0.12693], [0.67926, 0.96823, 0.32074], [0.32074, 0.67926, 0.96823], [0.35858, 0.0, 0.0], [0.5, 0.5, 0.85707], [0.33034, 0.33034, 0.33034], [0.03177, 0.32074, 0.32074], [0.40203, 0.40203, 0.59797], [0.03177, 0.67926, 0.67926], [0.83109, 0.16891, 0.1689], [0.40203, 0.59797, 0.40203], [0.5, 0.85707, 0.5], [0.5, 0.14293, 0.5], [0.67926, 0.03177, 0.67926], [0.66966, 0.33034, 0.66966], [0.67926, 0.67926, 0.03177], [0.16891, 0.16891, 0.8311], [0.67926, 0.32074, 0.96823], [0.85707, 0.5, 0.5], [0.5, 0.5, 0.14293], [0.32074, 0.03177, 0.32074], [0.59797, 0.59797, 0.59797], [0.0, 0.0, 0.35858], [0.64142, 0.0, 0.0], [0.96823, 0.67926, 0.32074], [-0.0, 0.64142, 0.0], [0.66966, 0.66966, 0.33034], [0.1689, 0.8311, 0.1689], [0.59797, 0.40203, 0.40203], [0.32074, 0.96823, 0.67926], [0.0, 0.0, 0.64142], [0.32074, 0.32074, 0.03177], [0.14293, 0.5, 0.5], [-0.0, 0.35858, 0.0], [0.33034, 0.66966, 0.66966], [0.96823, 0.32074, 0.67926], [0.83109, 0.83109, 0.8311]]}, "structure_after_relaxing": {"cell_angstrom": [[6.4581, -6.4461, 0.0088], [6.4581, 6.4461, 0.0088], [0.0124, -0.0, 9.1252]], "symbols": ["In", "In", "In", "In", "In", "In", "Sn", "Sn", "In", "Sn", "Sn", "Sn", "In", "In", "Sn", "In", "Cu", "Cu", "Cu", "Cu", "Cu", "Cu", "Cu", "Cu", "Cu", "Cu", "Cu", "Cu", "Cu", "Cu", "Cu", "Cu", "Cu", "Cu", "Cu", "Cu", "Cu", "Cu", "Cu", "Cu", "Cu", "Cu", "Cu", "Cu", "Cu", "Cu", "Cu", "Cu", "Cu", "Cu", "Cu", "Cu"], "fractional_positions": [[0.19203, 0.53808, 0.19625], [0.80411, 0.53566, 0.80777], [0.19102, 0.80876, 0.46667], [0.86465, 0.13324, 0.86249], [0.80876, 0.19102, 0.46667], [0.18987, 0.18987, 0.53353], [0.80554, 0.80554, 0.53602], [0.4668, 0.80978, 0.1922], [0.53808, 0.19203, 0.19625], [0.46885, 0.18982, 0.80973], [0.13967, 0.13967, 0.13765], [0.80978, 0.4668, 0.1922], [0.53566, 0.80411, 0.80777], [0.13324, 0.86465, 0.86249], [0.18982, 0.46885, 0.80973], [0.86885, 0.86885, 0.1265], [0.67924, 0.97144, 0.32614], [0.32675, 0.67385, 0.97597], [0.35507, -0.00347, -0.00329], [0.49931, 0.49931, 0.85293], [0.3309, 0.3309, 0.3311], [0.02554, 0.3284, 0.32873], [0.40031, 0.40031, 0.59832], [0.0235, 0.67136, 0.67192], [0.83723, 0.1657, 0.16467], [0.40175, 0.5966, 0.40406], [0.49967, 0.85216, 0.49899], [0.49982, 0.14804, 0.50033], [0.67136, 0.0235, 0.67192], [0.66823, 0.33081, 0.6684], [0.67351, 0.67351, 0.02824], [0.16699, 0.16699, 0.83545], [0.67385, 0.32675, 0.97597], [0.85216, 0.49967, 0.49899], [0.5006, 0.5006, 0.15022], [0.3284, 0.02554, 0.32873], [0.5947, 0.5947, 0.59719], [-0.00223, -0.00223, 0.35384], [0.6412, 0.00171, -0.00206], [0.97144, 0.67924, 0.32614], [0.00171, 0.6412, -0.00206], [0.66711, 0.66711, 0.33193], [0.1657, 0.83723, 0.16467], [0.5966, 0.40175, 0.40406], [0.32914, 0.97395, 0.67393], [-0.00118, -0.00118, 0.6408], [0.33104, 0.33104, 0.02652], [0.14804, 0.49982, 0.50033], [-0.00347, 0.35507, -0.00329], [0.33081, 0.66823, 0.6684], [0.97395, 0.32914, 0.67393], [0.83446, 0.83446, 0.83389]]}, "additives_sites": "One ordered arrangement, the lowest that the learned potential PET-MAD found on relaxing candidates. It also gave the starting volume.", "unused_percentage": "Where the design's additive is \"none\", nothing is added, and the percentage beside it has no effect.", "run_times": ["search of arrangements with the learned potential PET-MAD (52 atoms): 143 s on 16 vCPUs (AMD EPYC).", "r²SCAN relaxation of the cell (52 atoms): 2,190 s on 16 vCPUs (AMD EPYC).", "r²SCAN relaxation of the cell (52 atoms): 1,114 s on 60 vCPUs (AMD EPYC).", "r²SCAN bands in the DFT code (52 atoms): 170 s on 60 vCPUs (AMD EPYC)."]}